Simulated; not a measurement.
{"formula": "Ca3RhCu3", "space_group": "C2/m", "property": "orbital make-up of the electronic states", "method": {"name": "r²SCAN, with Löwdin's projections of the states", "program": "our DFT code", "known_error": "In our tests on 61 crystals, our DFT code and VASP agreed within 0.05 eV on a centre and 1 point on a share nine times in ten, but another choice of orbitals often changes a share by 10 to 60% of itself, and typically moves a centre by 0.1 eV, or by 0.3 for an early metal's d and 0.7 for a metal's p."}, "notes": ["Our DFT code projects the states on free atoms' orbitals, made orthogonal by Löwdin's method, and our own script averages over energy, so counts and shares are approximate.", "A shell's centre is the mean energy of the middle 80% of its filled states, over all its element's atoms, and its marks are the means around their 10% and 90% points. Its count includes its share of the bonds, so a formally empty shell has one too.", "Energies are from the Fermi level, and states are counted down to −12 eV. A shell may have gaps between its marks, so its centre is a mean and needn't be a level. Weight in a distant band can pull a mark far out, and the centre too.", "Densities of states are of both spins, and are converged to about 5%, except beside narrow peaks and in dips. Those at the Fermi level are averaged over about 0.1 eV, so beside a steep edge they take in its tail.", "The empty d shell of Ca is projected on for the shares, and not for the counts.", "The d shell of Ca is wide enough to take in part of the neighbours' states, so its weight at the Fermi level can be too high."], "caution": "Some of these results are doubtful; see the notes after them.", "structure": {"cell": {"a": 10.287, "b": 4.252, "c": 14.503, "beta": 110.19}, "sites": [["Ca", "4i", 0.044, 0, 0.3915], ["Ca", "4i", 0.1056, 0, 0.9207], ["Ca", "4i", 0.2614, 0, 0.242], ["Rh", "4i", 0.2546, 0, 0.6089], ["Cu", "4i", 0.3667, 0, 0.4622], ["Cu", "4i", 0.4056, 0, 0.923], ["Cu", "4i", 0.4435, 0, 0.768]], "relaxed_in": "r²SCAN", "starting_structure": "a calculated one from the Alexandria database"}, "values": {"filled_shells": {"Rh 4d": {"electrons_per_atom": 8.9, "centre_eV": -1.85, "lower_mark_eV": -3.5, "upper_mark_eV": -0.7}, "Cu 3d": {"electrons_per_atom": 9.8, "centre_eV": -2.93, "lower_mark_eV": -3.5, "upper_mark_eV": -1.9}}, "states_at_the_fermi_level_per_eV_per_atom": 0.39, "mean_states_per_eV_per_atom_in_ranges_from_the_fermi_level": {"−1.5 to 0 eV": 0.84, "−0.3 to 0 eV": 0.39, "0 to 0.3 eV": 0.46, "0 to 1.5 eV": 0.56}, "shares_at_the_fermi_level_percent": {"Ca 3d": 30, "Rh 4d": 17, "Cu 3d": 8, "the rest": 45}, "states_at_the_fermi_level_per_eV_per_atom_of_its_element": {"Ca 3d": 0.28, "Rh 4d": 0.46, "Cu 3d": 0.073}}, "ground_state": {"method": "r²SCAN", "program": "our DFT code", "energy_above_hull_meV_per_atom": 72, "magnetic_order": "none"}, "notes_on_the_results": {"notes": ["Within 1.5 eV of the Fermi level the density of states, per eV and atom and averaged over about 0.1 eV, is highest (1.47) at −1.05 eV. It stays above half of that from −1.88 to −0.68 eV, which reaches beyond those 1.5 eV. Within 1.5 eV of the Fermi level it is lowest (0.38) at −0.10 eV.", "The rest of the states lies in shells that aren't named, such as most elements' outer s, or in no orbital, as between the atoms. At the Fermi level it is so large that the named shells are a poor description. Most metals' empty p shells aren't projected on, so their neighbours' counts and shares take in part of that weight."]}, "run_times": {"this_property": ["Our DFT code, r²SCAN single point with density of states, 2 runs (14 atoms, 9×9×9 k-mesh, 17×17×17 k-mesh for the density of states): 6.9 to 9.5 min each on 16 vCPUs (Intel Xeon).", "Of these, the runs added for the analysis of the shells (methods run: r²SCAN) used 2.5 vCPU-hours.", "Of these, the runs added for the analysis of the Fermi level (methods run: r²SCAN) used 1.8 vCPU-hours.", "A calculation may also rest on runs that weren't added for it."]}}